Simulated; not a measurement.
{"formula": "TiV", "space_group": "P4/nmm", "property": "magnetocrystalline anisotropy and orbital moments", "method": {"name": "r²SCAN with spin–orbit coupling, in the projected form, by second variation, summed by tetrahedra", "program": "dft", "known_error": "On 20 ferromagnetic metals in our tests, given their measured structures and orders, it had the measured easy direction for 16 and the anisotropy constant within a factor of two for 10, but another order can reverse its sign. r²SCAN has no unique form for spins that can tilt. On 60 random magnets with small cells, in the DFT code but with smearing, older PAW data and coarser k-meshes, the spin–orbit part in its multicollinear form, which we trust less, differed from the projected form's by a median of 21%, and had the other sign for 6. In the projected form, second variation came within 10% of self-consistent runs for 56 of the 58 of those that had both."}, "notes": ["In the calculated order, spins are opposed in half of the V–V pairs at 2.66 Å and in all at 3.12 Å. The real crystal's pattern can be another.", "The anisotropy is for 0 K, and includes the dipolar energy. We haven't tested the orbital moments against measurements.", "The remaining notes are on the crystal's structure and ground state.", "r²SCAN can give a metal moments that are too large, or that the real one lacks, and can choose the wrong order.", "r²SCAN's large moments on V made several metals' volumes over 5% too large in our tests."], "caution": "The crystal's structure or ground state is in some doubt; see the notes after the results.", "values": {"anisotropy_constant_MJ_per_m3": 0.047, "anisotropy_energy_meV_per_magnetic_atom": 0.0094, "easy_axis": "[110]", "hard_axis": "[1 −1 0]", "direction_is_clear_of_the_k_point_error": true, "orbital_moments_μB": {"spins along [110]": {"Ti": -0.01, "V": -0.019}, "spins along c": {"Ti": -0.01, "V": -0.018}}}, "structure": {"origin_choice": 2, "cell": {"a": 3.121, "c": 6.507}, "sites": [["Ti", "2c", 0.25, 0.25, 0.1399], ["V", "2c", 0.25, 0.25, 0.6137]], "relaxed_in": "r²SCAN", "starting_structure": "a calculated one from the Alexandria database"}, "ground_state": {"method": "r²SCAN", "program": "dft", "energy_above_hull_meV_per_atom": 44, "magnetic_order": "antiferromagnetic"}, "notes_on_the_results": {"notes": ["Spin–orbit coupling is added to the collinear state by second variation. In r²SCAN the spin moments within atomic spheres are Ti ±0.47, V ±1.59 μB. The magnetic atoms are taken to be those of V.", "The easiest direction is [110]. Spins along c cost 0.0094 meV per magnetic atom more, and along [1 −1 0], the hardest, 0.0154. The barrier between the first two is K = 0.047 MJ/m³, to within about 0.001 from the k-points and how they are summed. The order has less symmetry than the crystal, and these directions are for one of its domains.", "In meV per magnetic atom, the energy along c less that along [110] is made of +0.0086 from spin–orbit coupling in second variation with smearing, +0.0003 from removing the smearing and +0.0005 from the dipolar fields between the atoms (without a sample's shape). Half the change in each element's spin–orbit energy is Ti −0.0094, V +0.0179. That splits what two elements cause together equally between them, and would add up to the first part if second order were exact.", "Orbital moments are means over a site's atoms, projected on orthogonalised (Löwdin) atomic orbitals, in second variation, and positive where parallel to the atom's spin.", "The dipolar part is summed over the spin density of the run without spin–orbit coupling. It leaves out each atom's field on itself, taking an atom to be all the points that lie nearest to it.", "In its projected form, r²SCAN sees the spin density only along the direction that is being tested, so a tilt of the spins away from that direction has no exchange field.", "The finest k-mesh has 3,600 points. The directions' energies are summed on it by tetrahedra, which have no smearing but converge more slowly with the k-mesh. The density, the spin and orbital moments and the elements' shares have a Gaussian smearing of 0.1 eV. The PAW data and the cutoff, of 429 eV, are the defaults of the DFT code.", "The remaining notes are on the crystal's structure and ground state.", "In its magnetic order, a distortion strains the crystal by up to 1.9%, which is averaged out in the structure that is given."]}, "run_times": {"this_property": ["r²SCAN single point (8 atoms, 450 k-points, spin-polarised): 32 s on 4 vCPUs (Intel Xeon).", "NumPy and SciPy, dipolar sum over the spin density: 4 s on 4 vCPUs (Intel Xeon).", "r²SCAN single point with force-theorem magnetic anisotropy, continued from the converged state (8 atoms, 450 k-points, 3,600-point k-mesh for the non-self-consistent bands, spin-polarised): 4.4 min on 4 vCPUs (Intel Xeon).", "Together these used 20 vCPU-minutes."]}}